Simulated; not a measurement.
{"formula": "Mg5ZnN4", "space_group": "Pmmn", "property": "Seebeck coefficient against doping and temperature", "of": {"carriers": "holes"}, "method": {"name": "Boltzmann equation at a constant relaxation time, on HSE06's bands with spin–orbit coupling, as our own script fitted them to its levels and r²SCAN's", "program": "The DFT code and BoltzTraP2 26.3.1", "known_error": "In our only tests with gaps over 1 eV in r²SCAN, on three oxides and TiCoSb, whose gaps reach 2.2 eV, it fell short of all 14 measured coefficients, typically by a third."}, "notes": ["BoltzTraP2 interpolated the bands from 389 k-points that symmetry leaves distinct, and misses further points near the edges by about 1 meV.", "Each mass is that of one parabolic band with as many holes and the same conductivity or Seebeck coefficient.", "While one sign of carrier conducts, the coefficient depends on how the relaxation time changes with energy, and not on its length. The second set of values has scattering in proportion to the density of states, which in doped crystals missed measurements by more, nearly always falling short, and sometimes had the wrong sign.", "The highest power factor is sought among the dopings of 10¹⁷ to 10²¹ per cm³ that give the coefficient the carriers' own sign, and leave the Fermi level within 0.5 eV of the gap.", "Doping only moves the Fermi level in the static crystal's bands, which is crude at 10²¹ per cm³. Phonon drag and polarons are left out, and whether the crystal can be so doped or so heated isn't calculated.", "The remaining notes are on the crystal's structure and ground state.", "The gap in r²SCAN is typically 20 to 30% too narrow, by our tests."], "caution": "Some of these results are doubtful; see the notes after them.", "structure": {"origin_choice": 2, "cell": {"a": 6.704, "b": 7.053, "c": 5.134}, "sites": [["Mg", "2a", 0.25, 0.25, 0.2218], ["Mg", "8g", 0.0025, 0.0497, 0.7488], ["Zn", "2b", 0.25, 0.75, 0.7751], ["N", "4e", 0.25, 0.0013, 0.0022], ["N", "4f", 0.0007, 0.25, 0.4514]], "relaxed_in": "r²SCAN", "starting_structure": "a calculated one from the Alexandria database"}, "values": {"net_doping_per_cm3": [1e+18, 1e+19, 1e+20, 1e+21], "seebeck_coefficient_microvolt_per_K": {"300 K": [659, 462, 270, 98], "600 K": [736, 538, 340, 146], "900 K": [772, 573, 375, 178]}, "seebeck_coefficient_with_scattering_by_density_of_states_microvolt_per_K": {"300 K": [586, 389, 205, 81], "600 K": [694, 496, 301, 123], "900 K": [739, 540, 343, 151]}, "seebeck_coefficient_by_axis_microvolt_per_K": {"a": {"300 K": [662, 464, 271, 98], "600 K": [737, 538, 340, 146], "900 K": [769, 571, 373, 175]}, "b": {"300 K": [633, 436, 244, 80], "600 K": [714, 516, 320, 132], "900 K": [789, 591, 394, 217]}, "c": {"300 K": [645, 448, 260, 124], "600 K": [757, 559, 363, 177], "900 K": [817, 620, 422, 232]}}, "conductivity_over_relaxation_time_1e18_per_ohm_m_s": {"300 K": [0.025, 0.25, 2.5, 23], "600 K": [0.022, 0.22, 2.2, 21], "900 K": [0.02, 0.2, 2.0, 18]}, "conductivity_over_relaxation_time_by_axis_1e18_per_ohm_m_s": {"a": {"300 K": [0.068, 0.68, 6.8, 64], "600 K": [0.062, 0.62, 6.2, 58], "900 K": [0.055, 0.55, 5.4, 51]}, "b": {"300 K": [0.0049, 0.049, 0.47, 3.6], "600 K": [0.0036, 0.036, 0.35, 3.0], "900 K": [0.0031, 0.031, 0.31, 2.8]}, "c": {"300 K": [0.0014, 0.014, 0.14, 1.2], "600 K": [0.0013, 0.013, 0.13, 1.4], "900 K": [0.0014, 0.014, 0.14, 1.4]}}, "fermi_level_below_the_valence_band_top_eV": {"300 K": [-0.13, -0.07, 0.0, 0.09], "600 K": [-0.32, -0.2, -0.08, 0.07], "900 K": [-0.53, -0.35, -0.17, 0.04]}, "conductivity_mass_in_electron_masses": {"300 K": [1.1, 1.1, 1.1, 1.2], "600 K": [1.3, 1.3, 1.3, 1.4], "900 K": [1.4, 1.4, 1.4, 1.5]}, "seebeck_mass_in_electron_masses": {"300 K": [3.6, 3.6, 3.7, 3.5], "600 K": [3.3, 3.3, 3.2, 2.9], "900 K": [2.9, 2.9, 2.9, 2.6]}, "highest_power_factor_over_relaxation_time_1e10_W_per_m_K2_s": {"300 K": 26, "600 K": 46, "900 K": 58}, "doping_at_that_power_factor_per_cm3": {"300 K": 5e+20, "600 K": 7e+20, "900 K": 1e+21}, "seebeck_coefficient_at_that_power_factor_microvolt_per_K": {"300 K": 150, "600 K": 175, "900 K": 182}, "gap_of_these_bands_eV": 2.05}, "ground_state": {"method": "r²SCAN", "program": "dft", "energy_above_hull_meV_per_atom": 98, "magnetic_order": "none"}, "notes_on_the_results": {"notes": ["The bands are r²SCAN's, corrected by a fit to HSE06's own levels at 39 k-points. Near the edges the fit misses a point that is left out of it by about 4 meV, on average.", "The bands have a gap of 2.05 eV, against a gap of 1.42 eV in r²SCAN with spin–orbit coupling.", "Within 0.3 eV of their top, the valence bands have maxima at the zone-boundary point k = (0, 0, 0.5) (one valley) and at the zone-boundary point k = (0, 0.5, 0) (one valley, 0.07 eV lower). Here k is in the reciprocal axes of the conventional cell. Valleys with a barrier of under 15 meV between them count as one.", "The values without an axis are for grains of all orientations side by side. It can conduct under 5% as well along c as it does at best, so the coefficient there is of little use."]}, "run_times": {"this_property": ["r²SCAN+SOC single point with band energies, 10 runs (20 atoms, 48 k-points): from 8 s (bands at 3 k-points) to 37 s (bands at 84 k-points) on 16 vCPUs (AMD EPYC), summing to 3.9 min.", "Gaussian-process model of a hybrid's correction to the bands, 3 runs: 2 to 3 s each on 4 vCPUs (Intel Xeon), summing to 7 s.", "HSE06+SOC single point with band energies, 3 runs (20 atoms, 16 k-points, light settings): from 83 s (bands at 9 k-points) to 87 s (bands at 12 k-points) on 16 vCPUs (AMD EPYC), summing to 4.2 min.", "BoltzTraP2, band interpolation and Boltzmann transport (20 atoms, 10 bands, 389 irreducible k-points): 11 s on 4 vCPUs (Intel Xeon).", "BoltzTraP2, band interpolation and search for valleys (20 atoms, 10 bands, 389 irreducible k-points): 10 s on 4 vCPUs (Intel Xeon).", "Together these used 2.2 vCPU-hours."]}}